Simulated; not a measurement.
{"formula": "MnTiMoO6", "space_group": "P4_2nm", "property": "magnetic ground state among collinear orders", "method": {"name": "r²SCAN+U (U = 1.7 eV on Mn, 1.4 eV on Ti and 2.7 eV on Mo)", "program": "dft", "known_error": "On oxides and halides with a U in our tests, it told rightly whether a magnet has a net moment or is an antiferromagnet in 158 of 184, missed measured ordered moments by 0.3 μB on average, and gave an order to 10 of 11 that really have none. Its competing phases and elements may have used any of our builds. Put on one zero, their energies agreed within 0.13 meV per atom in nine of ten, but about one magnetic run in fifty ended in another state."}, "notes": ["The moments are spins alone, and a site's is that within a sphere whose radius is about 0.4 of its atom's shortest bond. That holds only a third to three quarters of a 4d or 5d ion's spin.", "A label such as O1 counts that element's sites, in the structure's order.", "The gap in r²SCAN+U may be too narrow, but a U on Mo or W can also open a gap in a crystal that is really a metal."], "caution": "Some of these results are doubtful; see the notes after them.", "values": {"magnetic_order": "ferromagnetic", "kind_of_order_is_decided_in_this_method": true, "net_moment_μB_per_formula_unit": 5.0, "magnetisation_T": 0.61, "site_moments_μB": {"Mn": 3.45, "Ti": 0.07, "Mo": 0.57, "O1": -0.04}, "list_of_orders": [{"order": "parallel spins", "energy_meV_per_magnetic_atom": 0}, {"order": "spins opposed in half of the Mn–Mo pairs at 3.08 Å, none at 3.57 Å and half at 6.17 Å", "energy_meV_per_magnetic_atom": 27}, {"order": "spins opposed in none of the Mn–Mo pairs at 3.08 Å, half at 3.57 Å and all at 6.17 Å (0.5 μB on Mo)", "energy_meV_per_magnetic_atom": 28}, {"order": "spins opposed in none of the Mn–Mo pairs at 3.08 Å, half at 3.57 Å and none at 6.17 Å", "energy_meV_per_magnetic_atom": 39}, {"order": "spins opposed in all of the Mn–Mo pairs at 3.08 Å, none at 3.57 Å and all at 6.17 Å", "energy_meV_per_magnetic_atom": 53}, {"order": "Mn opposed to Mo (spins opposed in all of the Mn–Mo pairs at 3.08 Å, all at 3.57 Å and all at 6.17 Å)", "energy_meV_per_magnetic_atom": 137}]}, "structure": {"cell": {"a": 4.548, "c": 9.254}, "sites": [["Mn", "2a", 0, 0, 0], ["Ti", "2a", 0, 0, 0.338], ["Mo", "2a", 0, 0, 0.667], ["O", "4c", 0.1992, 0.1992, 0.4973], ["O", "4c", 0.2013, 0.2013, 0.8267], ["O", "4c", 0.2049, 0.2049, 0.173]], "relaxed_in": "r²SCAN+U (U = 1.7 eV on Mn, 1.4 eV on Ti and 2.7 eV on Mo)", "starting_structure": "a calculated one from the Alexandria database"}, "ground_state": {"method": "r²SCAN+U", "program": "dft", "energy_above_hull_meV_per_atom": 62}, "notes_on_the_results": {"notes": ["By their coarse meshes of k-points, the list's energies can be several meV off.", "This is the lowest state found from 16 collinear starts. The list's distances and energies, per Mn or Mo atom, are from rougher runs with fewer k-points, on the structure relaxed from parallel spins. With the two compared states relaxed and with the full k-points, the best other state of short period (spins opposed in none of the pairs at 3.08 Å, half at 3.57 Å and none at 6.17 Å) lies 43 meV per Mn or Mo atom higher. An order that turns over less often, as with two layers up and two down, or unevenly, as with one spin in four, lies closer to parallel spins, at +25 meV per Mn or Mo atom with the full k-points, but isn't counted as the best other state. At least one more order whose period is longer than the shortest in its direction lies closer too, and isn't counted either. The list leaves out further states, from +45 up.", "The electrons with a U may settle in several states, and this is the lowest that a search found in this cell."]}}